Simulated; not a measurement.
{"formula": "InCl2", "space_group": "Pnna", "property": "lattice thermal conductivity", "of": {"temperature_K": 300}, "method": {"name": "the phonons' Boltzmann equation by relaxation times, with three-phonon and isotope scattering, and wave-like tunnelling between branches, on forces from r²SCAN+rVV10", "program": "The DFT code and phono3py 4.13, with our own scripts for the force constants", "known_error": "In our tests near 300 K, some in PBEsol, crystals that were too anharmonic for this method or had imaginary modes came out at 0.3 to 4 times the measured value."}, "notes": ["An element's sites are numbered in the order in which the structure lists them.", "Wavevectors q are in the reciprocal axes of the conventional cell.", "The remaining notes are on the crystal's structure and ground state.", "The gap of a halide in r²SCAN+rVV10 is typically 25 to 35% too narrow, by our tests."], "caution": "Some of these results are doubtful; see the notes after them.", "structure": {"cell": {"a": 7.658, "b": 9.663, "c": 9.77}, "sites": [["In", "4c", 0.25, 0, 0.1863], ["In", "4d", 0.6879, 0.25, 0.25], ["Cl", "8e", 0.002, 0.0525, 0.323], ["Cl", "8e", 0.1525, 0.688, 0.4517]], "relaxed_in": "r²SCAN+rVV10", "starting_structure": "a calculated one from the Materials Project"}, "values": {"conductivity_W_per_m_K": null}, "ground_state": {"method": "r²SCAN+rVV10", "program": "dft", "energy_above_hull_meV_per_atom": 54, "magnetic_order": "none"}, "notes_on_the_results": {"notes": ["The conductivity isn't settled, since the fitted force constants give imaginary phonons, among them one of 4i cm⁻¹ at q = (0, 0, 1/3) (in the Brillouin zone of Pnna), with 56% of its kinetic energy on In (34% on In1 and 22% on In2) and 44% on Cl (25% on Cl2 and 19% on Cl1), which may be the fit's error or a real instability.", "With the imaginary modes simply left out, phono3py gives 0.27 W/(m K) at 300 K, as a mean over directions, with principal values from 0.22 to 0.29. That is by relaxation times and tunnelling, and without four-phonon scattering. It may be far off, and counts as no value. In our test in DFT, five real crystals with modes of up to 110i cm⁻¹ came out at 0.3 to 1.9 times their measured conductivities.", "In its harmonic spectrum, by frozen waves, a mode at Γ or on the zone's boundary is too soft, beside the calculation's noise, to be sure of its frequency or that it's real.", "The remaining notes are on the crystal's structure and ground state.", "Another structure of this formula, one built by analogy with a form of TlCl₂, in space group I4_1/a, lies 9 meV per atom below the crystal."]}, "run_times": {"this_property": ["Drawing of randomly displaced supercells: 1 s on 4 vCPUs (AMD EPYC).", "r²SCAN+rVV10 single point, 62 runs: from 7 s (96 atoms, 1 k-point) to 62 s (120 atoms, 4 k-points) on 16 vCPUs (Intel Xeon), summing to 19 min.", "r²SCAN DFPT permittivity and Born charges with their ground state (24 atoms, 24 k-points, further k-points of its own for the field's response): 34 s on 16 vCPUs (Intel Xeon).", "phono3py, harmonic phonons, after a fit of force constants to given forces (24 atoms, 245 q-points): 81 s on 16 vCPUs (Intel Xeon).", "phono3py, phonon Boltzmann transport by relaxation times with three-phonon scattering, after a fit of force constants to given forces (24 atoms, 245 q-points): 3.0 min on 16 vCPUs (Intel Xeon).", "Together these used 6.3 vCPU-hours."]}}